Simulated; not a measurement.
{"formula": "Ba2TeO5", "space_group": "C2/c", "property": "relaxed structure and formation energy", "method": {"name": "r²SCAN", "program": "dft", "known_error": "On oxides and halides in our tests, it missed measured formation enthalpies by 0.07 eV per atom and volumes by 1% on average. Its competing phases and elements may have used any of our builds. Put on one zero, their energies agreed within 0.13 meV per atom in nine of ten, but about one magnetic run in fifty ended in another state."}, "notes": ["A learned potential took the relaxation's first steps, and DFT finished it. No distortion of lower symmetry was looked for, except any that an order of spins or orbitals brings, so the crystal may be unstable against one.", "The values with spin–orbit coupling rest on a further run, with no atom moved. All the others leave it out.", "The hull is built from a list of measured and predicted phases of these elements, in the same method. Most of those were relaxed by a learned potential and then loosely by DFT, which in a few left the potential's cell as it was.", "A label such as O1 counts that element's sites, in the structure's order.", "The formation energy is relative to bcc Ba, trigonal Te and O₂ molecules.", "Our list of phases has no other structure of this formula, so none was compared.", "The gap in r²SCAN is typically 20 to 30% too narrow, by our tests."], "caution": "Some of these results are doubtful; see the notes after them.", "values": {"formation_energy_eV_per_atom": -2.26, "energy_above_hull_meV_per_atom": 38, "cohesive_energy_eV_per_atom": 4.83, "band_gap_eV": 3.28, "gap_is_direct": true, "least_direct_gap_eV": 3.28, "density_g_per_cm3": 6.27, "volume_Å3_per_atom": 15.97, "magnetic_order": "none", "formation_energy_with_spin_orbit_eV_per_atom": -2.252, "band_gap_with_spin_orbit_eV": 3.29, "least_direct_gap_with_spin_orbit_eV": 3.29, "dimensions_of_bonding": 3, "is_polar": false, "nearest_neighbours_Å": {"Te–O": 1.89, "Ba–O": 2.6}, "neighbours": {"Ba": "7 O at 2.60 to 2.98 Å [2 more O at 3.66 to 3.71 Å]", "Te": "6 O (2 at 1.89, 2 at 1.92 and 2 at 2.06 Å) [TeO₆ octahedron, angles 86 to 94°]", "O1": "2 Te at 2.06 Å (136° apart) and 2 Ba at 2.98 Å", "O2": "1 Te at 1.89 Å and 3 Ba (1 at 2.60, 1 at 2.64 and 1 at 2.81 Å)", "O3": "1 Te at 1.92 Å and 3 Ba (1 at 2.66, 1 at 2.67 and 1 at 2.82 Å)"}, "shortest_distances_of_other_pairs_Å": {"Ba–Ba": 3.68}, "lowest_mixture_of_other_formulas": [{"formula": "Ba3Te2O9", "space_group": "P6_3/mmc", "share_of_atoms": 0.583, "formation_energy_eV_per_atom": -2.157, "structure_is_from": "the Materials Project"}, {"formula": "Ba3TeO6", "space_group": "P-1", "share_of_atoms": 0.417, "formation_energy_eV_per_atom": -2.497, "structure_is_by_analogy": true}], "energy_above_that_mixture_meV_per_atom": 38}, "structure": {"cell": {"a": 13.034, "b": 6.119, "c": 7.661, "beta": 123.26}, "sites": [["Ba", "8f", 0.1624, 0.4948, 0.4803], ["Te", "4a", 0, 0, 0], ["O", "4e", 0, 0.8744, 0.25], ["O", "8f", 0.0543, 0.2797, 0.1232], ["O", "8f", 0.1664, 0.0958, 0.6262]], "relaxed_in": "r²SCAN", "before_relaxation": {"source": "a calculated one from the Open Quantum Materials Database", "space_group": "C2/c", "cell": {"a": 13.07, "b": 6.059, "c": 7.69, "beta": 123.36}, "sites": [["Ba", "8f", 0.1628, 0.4983, 0.4789], ["Te", "4a", 0, 0, 0], ["O", "4e", 0, 0.8678, 0.25], ["O", "8f", 0.0541, 0.2835, 0.1256], ["O", "8f", 0.1677, 0.0964, 0.6269]]}}, "notes_on_the_results": {"notes": ["In a separate calculation of its elastic constants at 0 K, a strain lowered the structure's energy, so it came out mechanically unstable. These values are for it undistorted.", "Through its 7 O, Ba shares a face with 1 Ba, edges with 4 Ba and 2 Te, and corners with 2 Ba and 4 Te. Through its 6 O, Te shares edges with 4 Ba, and corners with 8 Ba and 2 Te (Te–O–Te 136°).", "The relaxed crystal is itself among the listed phases, one from OQMD.", "No moments survive from a start with parallel spins.", "The band gap is direct, at Γ."]}, "run_times": {"relaxation_and_ground_state": ["The learned potential PET-MAD, first guess at the structure, which DFT may not use (16 atoms): 12 s on 4 vCPUs (Intel Xeon).", "r²SCAN single point, 3 runs (16 atoms): from 9 s (36 k-points, spin-polarised) to 27 s (144 k-points) on 4 vCPUs, summing to 45 s.", "r²SCAN relaxation (16 atoms, 36 k-points, 6 steps): 20 s on 4 vCPUs (Intel Xeon).", "r²SCAN single point with band energies (16 atoms, 36 k-points, bands at 93 k-points): 9 s on 16 vCPUs (AMD EPYC).", "r²SCAN single point with band energies (16 atoms, 36 k-points, bands at 5 k-points): 12 s on 4 vCPUs (AMD EPYC).", "r²SCAN+SOC single point with band energies (16 atoms, 30 k-points, bands at 10 k-points): 15 s on 16 vCPUs (AMD EPYC).", "Together these used 12 vCPU-minutes."]}}